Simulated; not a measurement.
{"formula": "NaAcOBr2", "space_group": "P4/nmm", "property": "Bader charges", "method": {"name": "r²SCAN+rVV10, with Bader's analysis of the density", "program": "our DFT code", "known_error": "In our tests on over 100 crystals, our DFT code's and VASP's mean charges of an element differed by 0.01 e in the median, and by about 0.3 e at most, in perchlorates, where our DFT code's match a calculation with all the electrons."}, "notes": ["Sites are numbered by element in the order of the structure's list, and are given only where an element's atoms differ by 0.05 e or more.", "A Bader charge is not an oxidation state: in a salt it's usually smaller, and in an alloy it also counts how the atoms share the space.", "Our own script averages the atoms' charges, and gives any maximum of the density on a bond between two like atoms of a non-metal or metalloid to those atoms.", "The values leave out spin–orbit coupling.", "The remaining notes are on the crystal's structure and ground state.", "The gap in r²SCAN+rVV10 is typically 20 to 30% too narrow, by our tests.", "With spin–orbit coupling a gap in r²SCAN+rVV10 is usually too narrow, so it needn't be nearer the real one than the gap without."], "structure": {"origin_choice": 2, "cell": {"a": 4.228, "c": 13.939}, "sites": [["Na", "2c", 0.25, 0.25, 0.4056], ["Ac", "2c", 0.25, 0.25, 0.9084], ["O", "2a", 0.75, 0.25, 0], ["Br", "2c", 0.25, 0.25, 0.1996], ["Br", "2c", 0.25, 0.25, 0.6131]], "relaxed_in": "r²SCAN+rVV10", "starting_structure": "a calculated one from the Alexandria database"}, "values": {"mean_charges_e": {"Na": 0.87, "Ac": 2.23, "O": -1.44, "Br": -0.83}, "charges_of_unlike_sites_e": {"Br1": -0.79, "Br2": -0.87}, "mean_basin_volumes_Å3": {"Na": 9.6, "Ac": 22.9, "O": 13.7, "Br": 39.2}}, "ground_state": {"method": "r²SCAN+rVV10", "program": "our DFT code", "energy_above_hull_meV_per_atom": 26, "magnetic_order": "none"}, "run_times": {"this_property": ["Our DFT code, r²SCAN+rVV10 single point with Bader charges (10 atoms, 243 k-points): 56 s on 4 vCPUs (Intel Xeon)."]}}